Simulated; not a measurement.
{"formula": "Th2C3", "space_group": "I-43d", "property": "orbital make-up of the electronic states", "method": {"name": "r²SCAN, with Löwdin's projections of the states", "program": "our DFT code", "known_error": "In our tests on 61 crystals, our DFT code and VASP agreed within 0.05 eV on a centre and 1 point on a share nine times in ten, but another choice of orbitals often changes a share by 10 to 60% of itself, and typically moves a centre by 0.1 eV, or by 0.3 for an early metal's d and 0.7 for a metal's p."}, "notes": ["Our DFT code projects the states on free atoms' orbitals, made orthogonal by Löwdin's method, and our own script averages over energy, so counts and shares are approximate.", "A shell's centre is the mean energy of the middle 80% of its filled states, over all its element's atoms, and its marks are the means around their 10% and 90% points. Its count includes its share of the bonds, so a formally empty shell has one too.", "Energies are from the Fermi level, and states are counted down to −12 eV, or −17 for Th 6d and C 2p. A shell may have gaps between its marks, so its centre is a mean and needn't be a level. Weight in a distant band can pull a mark far out, and the centre too.", "Densities of states are of both spins, and are converged to about 5%, except beside narrow peaks and in dips. Those at the Fermi level are averaged over about 0.1 eV, so beside a steep edge they take in its tail.", "The rest of the states lies in shells that aren't named, such as most elements' outer s, or in no orbital, as between the atoms. Most metals' empty p shells aren't projected on, so their neighbours' counts and shares take in part of that weight.", "The d shell of Th is wide enough to take in part of the neighbours' states, so its weight in the filled states and at the Fermi level can be too high.", "The f shell of Th is empty in the free atom, so its count is mixed in from other states, and its weight in the filled states and at the Fermi level depends much on the projection.", "These states are calculated without spin–orbit coupling, which would split Th 5f and Th 6d."], "values": {"filled_shells": {"Th 6d": {"electrons_per_atom": 2.3, "centre_eV": -3.14, "lower_mark_eV": -8.7, "upper_mark_eV": -0.5}, "Th 5f": {"electrons_per_atom": 0.6, "centre_eV": -1.78, "lower_mark_eV": -5.7, "upper_mark_eV": -0.2}, "C 2p": {"electrons_per_atom": 3.0, "centre_eV": -3.93, "lower_mark_eV": -8.4, "upper_mark_eV": -0.8}}, "states_at_the_fermi_level_per_eV_per_atom": 0.37, "mean_states_per_eV_per_atom_in_ranges_from_the_fermi_level": {"−1.5 to 0 eV": 0.56, "−0.3 to 0 eV": 0.52, "0 to 0.3 eV": 0.31, "0 to 1.5 eV": 0.33}, "shares_at_the_fermi_level_percent": {"C 2p": 35, "Th 6d": 32, "Th 5f": 26, "the rest": 7}, "states_at_the_fermi_level_per_eV_per_atom_of_its_element": {"Th 6d": 0.3, "Th 5f": 0.24, "C 2p": 0.22}}, "structure": {"cell": {"a": 8.569}, "sites": [["Th", "16c", 0.0471, 0.0471, 0.0471], ["C", "24d", 0.2927, 0, 0.25]], "relaxed_in": "r²SCAN", "starting_structure": "a calculated one from the Materials Project"}, "ground_state": {"method": "r²SCAN", "program": "our DFT code", "energy_above_hull_meV_per_atom": 22, "magnetic_order": "none"}, "notes_on_the_results": {"notes": ["Within 1.5 eV of the Fermi level the density of states, per eV and atom and averaged over about 0.1 eV, is highest (0.96) at −0.85 eV. It stays above half of that from −1.03 to −0.03 eV. Within 1.5 eV of the Fermi level it is lowest (0.15) at +0.65 eV."]}, "run_times": {"this_property": ["Our DFT code, r²SCAN single point with density of states (20 atoms, 6×6×6 k-mesh, 11×11×11 k-mesh for the density of states): 41 s on 16 vCPUs (AMD EPYC)."]}}